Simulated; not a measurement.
{"material": "amorphous SiO₂/largely crystalline HfO₂ with an oxide layer of 50% Ba and 50% Mg", "family": "dipole layers between amorphous silica and largely crystalline hafnia", "design": {"dopant": "Ba", "codopant": "Mg", "share": 50}, "added_cations_1e14_per_cm2": {"Ba": 3.63, "Mg": 3.63}, "method": "Learned potentials made this structure. NEP89 quenched the two films, and PET-MAD relaxed them, and then, with every mass set to 25 u, melted the middle of the stack at 5000 K, held it at 3200 K for 4.5 ps, cooled it to 1400 K in 9 ps and then to 100 K, and relaxed it. r²SCAN at 500 eV (PAW, Γ point, dipole correction) then relaxed it for up to 12 steps, towards 0.12 eV/Å. Atoms tagged 0 stayed where the potentials put them, and those tagged 2 moved as one body. The undoped stacks' and crystalline oxides' values were calculated beforehand in the DFT code, with the same PAW files. A threshold shift is the vacuum step of a blank, which is the same stack with a layer of HfO₂, less this stack's.", "check_against_measurements": "This method missed its check: for six elements, differences between mean shifts were 0.32 V off, where 0.25 was allowed and predicting no change gives 0.44. That supports a large change's direction, and not its size. The other quantities are unchecked. No measured shift was compared for Ba.", "limits": "There is no silicon channel, gate metal or fixed charge, and the layer was put at the interface by hand. The potentials have no explicit long-range electrostatics. PET-MAD's energies favour large dipoles more than r²SCAN's do, so it probably exaggerates differences between layers. The slab's free faces can set its gap. The melt's height is fixed by an assumed volume for each oxide, which the added thickness mostly repeats.", "note": "This is one small glass. Its step scatters from glass to glass by 0.6 to 1.2 V, depending on the layer, so only the mean of many is a prediction. A state's shares are as the DFT code divides it among the atoms, and another division would give other shares.", "zero_of_the_shifts": "The blank only adds HfO₂ to HfO₂, which should shift nothing, yet its vacuum step lies 0.26 ± 0.05 V from that of the stack with no layer, for an unknown cause. So the zero of these shifts is unsure by about that much, and those from the blank were mostly more negative than the measured ones.", "threshold_shift_of_all_cells_V": {"mean": -0.983, "standard_error": 0.074, "cells": 128, "mean_from_the_stack_with_no_layer": -0.718}, "r2SCAN": {"vacuum_step_hafnia_less_silica_eV": -1.667, "slab_gap_eV": 3.762, "highest_filled_state_shares": {"O": 0.95, "Si": 0.0, "Hf": 0.05, "Mg": 0.0, "Ba": 0.0}, "lowest_empty_state_shares": {"O": 0.4, "Si": 0.0, "Hf": 0.6, "Mg": 0.0, "Ba": 0.0}, "threshold_shift_V": 0.496, "largest_force_left_eV_per_angstrom": 0.071, "dopants": {"Ba": {"effective_coordination_number": 6.65, "oxygen_bond_angstrom": 2.778, "share_of_its_oxygens_on_Si": 0.58, "share_of_its_oxygens_on_Hf": 0.46}, "Mg": {"effective_coordination_number": 4.28, "oxygen_bond_angstrom": 2.014, "share_of_its_oxygens_on_Si": 0.53, "share_of_its_oxygens_on_Hf": 0.47}}, "Si_O_Si_bridges": 42, "oxygens_on_one_Si": 12, "O_O_bonds": 0}, "structure_from_the_learned_potentials": {"cell_angstrom": [10.5, 10.5, 29.0], "elements": "O O O O O Si Si O O O O O O O Si O O Si O O O Si Si Si Si O O Si O O O Si O Si O O O O O O O Si O O O Si O Si O O Si Si O O Si O Si O O Si Si O O O Si O Si O O Si O Si Hf Hf Hf Hf Hf O O O O Hf O O Hf O Hf Hf Hf O O O O Hf O Hf O O O O O O O O O O O O O O O Hf Hf O Hf O Hf O O O Hf O Hf O O O O Hf O Hf O Hf Hf Hf O O O O O O O O O Hf Mg Ba Ba O O O O O O Mg Mg Mg Ba O O Ba", "tags": "1110111100111110000111101000101100000110110110000100000100101100011000012121212121222121221112221112222122112112122122121111221111112122122122111111111111111111", "positions_angstrom": [[2.102, 9.872, 15.456], [2.771, 9.689, 10.69], [2.068, 4.64, 10.166], [6.349, 4.383, 5.825], [6.813, 8.969, 9.346], [3.182, 8.381, 11.556], [2.813, 5.571, 11.307], [6.738, 6.32, 11.996], [3.03, 7.819, 6.177], [0.044, 4.913, 8.555], [0.033, 0.476, 9.812], [6.243, 3.405, 12.369], [8.003, 0.584, 10.122], [4.414, 5.4, 10.948], [1.807, 9.868, 13.874], [4.617, 9.996, 6.346], [5.6, 1.878, 5.831], [1.66, 4.864, 8.612], [2.139, 3.711, 7.579], [10.095, 4.83, 14.397], [7.686, 9.257, 12.012], [5.117, 2.353, 11.973], [2.629, 9.849, 9.078], [7.954, 4.515, 6.089], [5.595, 6.495, 10.894], [3.749, 8.804, 8.526], [10.024, 2.492, 7.511], [2.183, 3.877, 5.958], [4.769, 2.255, 10.38], [4.959, 3.397, 7.904], [0.215, 9.578, 13.735], [0.608, 3.75, 15.008], [3.728, 3.622, 5.529], [8.817, 10.15, 6.225], [9.662, 0.844, 5.494], [1.021, 2.878, 5.363], [1.15, 9.013, 8.524], [3.696, 2.867, 12.665], [6.247, 6.529, 9.402], [2.187, 6.271, 8.017], [10.32, 2.704, 16.038], [2.708, 2.144, 13.744], [5.723, 0.973, 8.304], [9.288, 8.698, 10.036], [2.683, 8.644, 13.097], [6.803, 7.678, 8.376], [1.872, 5.429, 5.55], [10.202, 9.527, 9.008], [5.679, 7.827, 7.207], [2.395, 0.68, 13.148], [5.149, 3.364, 6.277], [10.038, 2.383, 5.883], [9.385, 9.998, 7.726], [8.171, 4.303, 7.705], [5.798, 0.552, 6.722], [3.145, 0.92, 8.704], [9.48, 3.697, 8.453], [8.848, 3.365, 5.343], [9.422, 1.56, 12.076], [4.233, 8.568, 7.012], [7.875, 9.496, 10.435], [9.235, 2.975, 9.896], [7.244, 10.468, 6.342], [8.555, 5.945, 5.573], [9.135, 7.288, 6.292], [2.573, 5.434, 12.868], [4.54, 1.944, 8.833], [8.223, 7.359, 7.651], [0.26, 7.228, 6.47], [1.817, 6.752, 6.505], [8.934, 8.699, 5.49], [9.365, 1.409, 10.494], [0.906, 1.378, 23.221], [6.43, 2.898, 17.339], [3.501, 3.128, 22.136], [10.455, 8.199, 19.288], [8.749, 6.628, 22.113], [0.359, 2.889, 19.313], [2.384, 4.877, 21.84], [6.355, 6.076, 19.459], [7.629, 4.879, 21.828], [4.743, 4.619, 19.434], [4.871, 3.132, 23.609], [7.314, 10.122, 23.646], [6.166, 1.377, 23.232], [6.192, 9.958, 19.742], [3.502, 6.63, 22.133], [9.52, 3.329, 17.71], [8.747, 10.128, 22.112], [2.058, 3.126, 23.657], [1.256, 2.848, 13.819], [9.145, 8.03, 17.79], [3.586, 6.842, 16.304], [6.166, 4.878, 23.229], [10.116, 3.128, 23.588], [0.91, 4.876, 23.223], [8.199, 1.915, 17.828], [5.921, 7.358, 14.609], [6.067, 3.003, 19.478], [4.911, 1.384, 21.65], [4.911, 8.378, 21.649], [7.315, 6.628, 23.644], [2.056, 6.628, 23.65], [0.359, 10.202, 19.327], [7.63, 8.378, 21.825], [10.158, 1.382, 21.631], [8.896, 6.876, 20.055], [4.834, 4.22, 17.437], [10.159, 8.382, 21.633], [7.9, 0.084, 14.615], [5.473, 0.933, 12.719], [6.167, 8.376, 23.228], [8.047, 6.393, 18.298], [7.314, 3.129, 23.646], [0.91, 8.379, 23.22], [5.079, 1.339, 17.581], [3.499, 10.131, 22.132], [4.87, 10.131, 23.604], [7.832, 4.53, 17.373], [2.055, 10.129, 23.653], [6.142, 0.864, 14.589], [1.302, 6.811, 19.907], [5.117, 1.093, 19.556], [3.368, 0.069, 19.996], [10.117, 6.629, 23.587], [4.87, 6.63, 23.609], [1.214, 8.055, 17.664], [5.541, 8.061, 19.504], [3.948, 6.646, 19.954], [2.769, 7.035, 18.173], [4.146, 8.558, 18.182], [0.959, 4.86, 19.754], [8.747, 3.129, 22.113], [1.66, 1.19, 19.535], [2.383, 1.38, 21.838], [10.158, 4.876, 21.635], [3.476, 2.997, 20.071], [2.385, 8.382, 21.839], [4.909, 4.883, 21.65], [2.255, 1.549, 17.739], [10.114, 10.134, 23.586], [7.63, 1.378, 21.834], [1.786, 4.458, 15.864], [5.154, 8.123, 16.206], [9.057, 10.392, 13.062], [8.603, 4.215, 12.384], [1.312, 6.816, 14.742], [4.813, 7.944, 11.508], [5.001, 10.018, 15.552], [6.404, 2.659, 15.357], [3.468, 2.153, 15.189], [10.05, 5.22, 18.419], [2.588, 4.919, 18.558], [2.949, 3.394, 17.022], [3.43, 0.536, 16.422], [6.47, 8.033, 12.915], [9.983, 10.303, 16.426], [6.544, 7.732, 17.615], [2.404, 7.12, 10.914], [4.866, 4.869, 14.234]]}, "structure_after_r2SCAN": {"cell_angstrom": [10.5, 10.5, 29.0], "elements": "O O O O O Si Si O O O O O O O Si O O Si O O O Si Si Si Si O O Si O O O Si O Si O O O O O O O Si O O O Si O Si O O Si Si O O Si O Si O O Si Si O O O Si O Si O O Si O Si Hf Hf Hf Hf Hf O O O O Hf O O Hf O Hf Hf Hf O O O O Hf O Hf O O O O O O O O O O O O O O O Hf Hf O Hf O Hf O O O Hf O Hf O O O O Hf O Hf O Hf Hf Hf O O O O O O O O O Hf Mg Ba Ba O O O O O O Mg Mg Mg Ba O O Ba", "tags": "1110111100111110000111101000101100000110110110000100000100101100011000012121212121222121221112221112222122112112122122121111221111112122122122111111111111111111", "positions_angstrom": [[2.113, 9.925, 15.368], [2.766, 9.737, 10.652], [2.056, 4.654, 10.164], [6.349, 4.383, 5.825], [6.804, 8.974, 9.332], [3.183, 8.424, 11.502], [2.781, 5.611, 11.289], [6.694, 6.342, 11.979], [3.03, 7.819, 6.177], [0.044, 4.913, 8.555], [0.04, 0.476, 9.804], [6.106, 3.416, 12.358], [8.011, 0.585, 10.088], [4.379, 5.436, 10.931], [1.799, 9.909, 13.795], [4.617, 9.996, 6.346], [5.6, 1.878, 5.831], [1.66, 4.864, 8.612], [2.139, 3.711, 7.579], [9.852, 4.948, 14.193], [7.679, 9.258, 11.987], [4.985, 2.372, 11.927], [2.622, 9.863, 9.042], [7.954, 4.515, 6.089], [5.563, 6.519, 10.866], [3.749, 8.804, 8.526], [10.024, 2.492, 7.511], [2.183, 3.877, 5.958], [4.686, 2.287, 10.332], [4.959, 3.397, 7.904], [0.222, 9.535, 13.652], [0.315, 3.839, 14.838], [3.728, 3.622, 5.529], [8.817, 10.15, 6.225], [9.662, 0.844, 5.494], [1.021, 2.878, 5.363], [1.15, 9.013, 8.524], [3.562, 2.916, 12.575], [6.248, 6.519, 9.388], [2.187, 6.271, 8.017], [9.96, 2.79, 15.801], [2.509, 2.273, 13.642], [5.723, 0.973, 8.304], [9.283, 8.696, 10.03], [2.729, 8.721, 13.045], [6.803, 7.678, 8.376], [1.872, 5.429, 5.55], [10.202, 9.527, 9.008], [5.679, 7.827, 7.207], [2.236, 0.781, 13.086], [5.149, 3.364, 6.277], [10.038, 2.383, 5.883], [9.385, 9.998, 7.726], [8.171, 4.303, 7.705], [5.798, 0.552, 6.722], [3.128, 0.922, 8.629], [9.48, 3.697, 8.453], [8.848, 3.365, 5.343], [9.402, 1.552, 12.058], [4.233, 8.568, 7.012], [7.87, 9.502, 10.413], [9.233, 2.966, 9.882], [7.244, 10.468, 6.342], [8.555, 5.945, 5.573], [9.135, 7.288, 6.292], [2.52, 5.482, 12.845], [4.518, 1.944, 8.794], [8.223, 7.359, 7.651], [0.26, 7.228, 6.47], [1.817, 6.752, 6.505], [8.934, 8.699, 5.49], [9.371, 1.406, 10.481], [0.546, 1.564, 23.026], [6.18, 3.024, 17.231], [3.141, 3.314, 21.941], [10.142, 8.353, 19.123], [8.389, 6.814, 21.918], [0.104, 3.046, 19.089], [2.024, 5.062, 21.646], [6.03, 6.188, 19.241], [7.269, 5.065, 21.633], [4.418, 4.787, 19.227], [4.512, 3.318, 23.414], [6.954, 10.308, 23.451], [5.806, 1.562, 23.037], [5.965, 10.08, 19.601], [3.142, 6.816, 21.938], [9.252, 3.493, 17.508], [8.387, 10.314, 21.917], [1.698, 3.311, 23.462], [1.057, 2.988, 13.66], [8.902, 8.125, 17.57], [3.322, 6.981, 16.163], [5.806, 5.064, 23.034], [9.756, 3.313, 23.393], [0.55, 5.061, 23.028], [7.939, 2.116, 17.815], [5.75, 7.437, 14.537], [5.703, 3.151, 19.352], [4.551, 1.57, 21.456], [4.551, 8.564, 21.454], [6.955, 6.814, 23.449], [1.696, 6.814, 23.455], [0.071, 10.363, 19.169], [7.27, 8.563, 21.63], [9.798, 1.567, 21.436], [8.528, 7.08, 19.861], [4.573, 4.337, 17.243], [9.799, 8.568, 21.438], [7.896, 0.122, 14.535], [5.364, 0.935, 12.615], [5.808, 8.561, 23.033], [7.772, 6.533, 18.096], [6.954, 3.315, 23.451], [0.55, 8.565, 23.026], [4.822, 1.466, 17.468], [3.139, 10.317, 21.937], [4.51, 10.317, 23.409], [7.554, 4.67, 17.156], [1.695, 10.314, 23.458], [6.145, 0.904, 14.444], [0.978, 6.959, 19.718], [4.878, 1.187, 19.417], [3.089, 0.238, 19.819], [9.757, 6.815, 23.392], [4.51, 6.815, 23.414], [0.946, 8.292, 17.512], [5.265, 8.191, 19.338], [3.638, 6.835, 19.778], [2.484, 7.244, 18.0], [3.897, 8.741, 18.011], [0.722, 4.988, 19.57], [8.387, 3.314, 21.918], [1.384, 1.366, 19.341], [2.023, 1.566, 21.643], [9.798, 5.062, 21.44], [3.036, 3.215, 19.89], [2.025, 8.567, 21.645], [4.549, 5.068, 21.455], [1.971, 1.646, 17.54], [9.754, 10.32, 23.391], [7.27, 1.563, 21.64], [1.402, 4.55, 15.796], [4.897, 8.266, 16.052], [9.072, 10.382, 13.016], [8.442, 4.232, 12.226], [1.114, 6.885, 14.571], [4.802, 7.978, 11.43], [4.937, 10.175, 15.43], [6.24, 2.675, 15.27], [3.2, 2.349, 15.11], [9.739, 5.356, 18.299], [2.32, 5.129, 18.344], [2.681, 3.516, 16.828], [3.322, 0.705, 16.295], [6.436, 8.058, 12.878], [9.99, 10.411, 16.318], [6.272, 7.889, 17.463], [2.381, 7.163, 10.889], [4.787, 4.924, 14.186]]}, "run_times": ["melt and quench of 2 cells with the learned potential PET-MAD, 64 runs (160 atoms): 2,010 to 4,848 s each on 4 vCPUs (AMD EPYC, Intel Xeon).", "r²SCAN relaxation, 128 runs (160 atoms): 110 to 1,041 s each on 16 vCPUs (AMD EPYC, Intel Xeon).", "HSE06 single point, 4 runs (160 atoms): 398 to 559 s each on 16 vCPUs (AMD EPYC)."]}